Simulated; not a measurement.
{"formula": "LaCrO3", "space_group": "Pm-3m", "property": "lattice thermal conductivity", "of": {"temperature_K": 300}, "method": {"name": "harmonic phonons by finite displacements in r²SCAN+U", "program": "Our DFT code for the forces and phonopy 4.13 for the interpolation, with our own scripts for the force constants and sums", "known_error": "In our tests of r²SCAN, 11 of 136 crystals with a measured structure had an imaginary mode, and in 7 crystals whose lowest mode was at 20i to 73i cm⁻¹, VASP's lay within 9 cm⁻¹ of it."}, "notes": ["The remaining notes are on the crystal's structure and ground state.", "A real form can lie above another if it is made at high pressure or temperature. DFT can also misrank two forms, as r²SCAN puts rutile above anatase, and hcp Co above bcc.", "In our tests on oxides, the gap in r²SCAN with a U missed measured ones by 0.5 eV on average, and was about as often too wide as too narrow.", "r²SCAN+U can choose the wrong magnetic order, or give one to a crystal that really has none."], "caution": "Some of these results are doubtful; see the notes after them.", "structure": {"cell": {"a": 3.875}, "sites": [["La", "1a", 0, 0, 0], ["Cr", "1b", 0.5, 0.5, 0.5], ["O", "3c", 0, 0.5, 0.5]], "relaxed_in": "r²SCAN+U (U = 1 eV on Cr)", "starting_structure": "a calculated one from the Materials Project"}, "values": {"conductivity_W_per_m_K": null}, "ground_state": {"method": "r²SCAN+U", "program": "our DFT code", "energy_above_hull_meV_per_atom": 40, "magnetic_order": "antiferromagnetic"}, "notes_on_the_results": {"notes": ["No conductivity was calculated, since the Boltzmann equation needs every phonon to be real.", "There are imaginary modes at 3 of the 6 wavevectors that were calculated. The lowest calculated mode is 199i cm⁻¹ at R. It has 100% of its kinetic energy on O. O moves furthest. So the crystal would distort at 0 K, unless zero-point motion prevents it. Heat can make such a structure stable, which harmonic phonons can't show.", "The remaining notes are on the crystal's structure and ground state.", "The crystal lies 40 meV per atom above another structure of this formula, a measured one (COD 2104121) in space group Pnma."]}, "run_times": {"this_property": ["Our DFT code, r²SCAN+U single point (10 atoms, 256 k-points, spin-polarised): 15 s on 4 vCPUs (AMD EPYC).", "Our DFT code, r²SCAN+U single point, 15 runs (spin-polarised): from 15 s (10 atoms, 256 k-points) to 60 s (40 atoms, 64 k-points) on 16 vCPUs (AMD EPYC), summing to 8.6 min.", "Our DFT code, PBEsol+U single point, 2 runs (10 atoms, spin-polarised): 7 s (5×5×5 k-mesh) and 7 s (7×7×7 k-mesh) on 4 vCPUs (AMD EPYC).", "Our DFT code, PBEsol+U relaxation (10 atoms, 5×5×5 k-mesh, spin-polarised, 4 steps): 10 s on 4 vCPUs (AMD EPYC).", "Our DFT code, PBEsol+U single point with band energies, 2 runs (10 atoms, 7×7×7 k-mesh, spin-polarised): 8 s (bands at 6 k-points) and 9 s (bands at 33 k-points) on 4 vCPUs (AMD EPYC).", "Our DFT code, PBEsol+U DFPT permittivity and Born charges with their ground state (10 atoms, 5×5×5 k-mesh, 6×6×6 k-mesh for the field's response in a reduced basis, 10×10×10 k-mesh for the sum of the electric susceptibility, spin-polarised): 1.8 min on 4 vCPUs (AMD EPYC).", "phonopy, phonon spectrum and thermal properties from given force constants (5 atoms): 1 s on 4 vCPUs (AMD EPYC).", "phonopy, phonon density of states from given force constants (5 atoms): 1 s on 4 vCPUs (AMD EPYC).", "Together these used 2.5 vCPU-hours."]}}